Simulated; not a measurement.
{"formula": "La14YSn", "space_group": "P4/mmm", "property": "Mössbauer parameters", "of": {"nucleus": "119Sn"}, "method": {"name": "r²SCAN", "program": "dft", "known_error": "In our tests its isomer shifts missed 27 measured ones by 0.12 mm/s on average, and its splittings were typically a quarter off, and too large for tin(II)."}, "notes": ["The parameters are for atoms at rest. Velocities are for the γ ray of 23.87 keV. The splitting has the sign of eQVzz, for the excited level's tabulated quadrupole moment Q of −132 mb (Stone, IAEA, INDC(NDS)-0833, 2021).", "The isomer shift is against CaSnO₃ or SnO₂, from the density at the nucleus by a straight line that is fitted to the measured shifts of 27 sites. How well it ranks similar crystals hasn't been tested.", "Spin–orbit coupling is left out, which can move the gradients at and beside Sn. In our tests it moved some heavy elements' by next to nothing, and Bi's in Bi₂Se₃ by over half."], "values": {"sites": {"Sn": {"isomer_shift_mm_per_s": 1.8, "quadrupole_splitting_mm_per_s": 0.07, "Vzz_1e21_V_per_m2": -0.9, "asymmetry": 0, "Vzz_axis": "along c"}}}, "structure": {"cell": {"a": 7.367, "c": 10.44}, "sites": [["La", "1a", 0, 0, 0], ["La", "1c", 0.5, 0.5, 0], ["La", "2e", 0, 0.5, 0.5], ["La", "2f", 0, 0.5, 0], ["La", "8r", 0.2592, 0.2592, 0.2576], ["Y", "1b", 0, 0, 0.5], ["Sn", "1d", 0.5, 0.5, 0.5]], "relaxed_in": "r²SCAN", "starting_structure": "a calculated one from the Alexandria database"}, "ground_state": {"method": "r²SCAN", "program": "dft", "energy_above_hull_meV_per_atom": 35, "magnetic_order": "none"}, "notes_on_the_results": {"notes": ["At Sn, a coarser mesh of k-points changes the quadrupole splitting by 0.01 mm/s.", "By Löwdin's projections, Sn's valence shell holds 1.39 s and 2.97 p electrons, of which the p orbital along the axis of Vzz holds 0.98 electrons, and the two across it 1.00 each on average. These counts move charge from anions to cations, so they compare only between sites with like neighbours, and to about 0.03 electron. In our tests an imbalance of under 0.2 electron followed the gradient poorly. In a few test crystals an s electron was worth about +3.6 mm/s of shift, and a p electron −0.4."]}, "run_times": {"this_property": ["r²SCAN single point with electric field gradients (16 atoms, 360 k-points): 21 s on 16 vCPUs (AMD EPYC).", "r²SCAN single point with electric field gradients (16 atoms, 150 k-points): 31 s on 4 vCPUs (AMD EPYC).", "r²SCAN single point (16 atoms, 392 k-points): 42 s on 16 vCPUs (AMD EPYC).", "Together these used 19 vCPU-minutes."]}}